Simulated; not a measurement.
{"formula": "Pd3Ag4", "space_group": "Immm", "property": "orbital make-up of the electronic states", "method": {"name": "r²SCAN, with Löwdin's projections of the states", "program": "our DFT code", "known_error": "In our tests on 61 crystals, our DFT code and VASP agreed within 0.05 eV on a centre and 1 point on a share nine times in ten, but another choice of orbitals often changes a share by 10 to 60% of itself, and typically moves a centre by 0.1 eV, or by 0.3 for an early metal's d and 0.7 for a metal's p."}, "notes": ["Our DFT code projects the states on free atoms' orbitals, made orthogonal by Löwdin's method, and our own script averages over energy, so counts and shares are approximate.", "A shell's centre is the mean energy of the middle 80% of its filled states, over all its element's atoms, and its marks are the means around their 10% and 90% points. Its count includes its share of the bonds, so a formally empty shell has one too.", "Energies are from the Fermi level, and states are counted down to −12 eV. A shell may have gaps between its marks, so its centre is a mean and needn't be a level. Weight in a distant band can pull a mark far out, and the centre too.", "Densities of states are of both spins, and are converged to about 5%, except beside narrow peaks and in dips. Those at the Fermi level are averaged over about 0.1 eV, so beside a steep edge they take in its tail.", "The rest of the states lies in shells that aren't named, such as most elements' outer s, or in no orbital, as between the atoms. Most metals' empty p shells aren't projected on, so their neighbours' counts and shares take in part of that weight."], "structure": {"cell": {"a": 2.85, "b": 3.981, "c": 19.929}, "sites": [["Pd", "2a", 0, 0, 0], ["Pd", "4i", 0, 0, 0.1424], ["Ag", "4i", 0, 0, 0.2868], ["Ag", "4i", 0, 0, 0.429]], "relaxed_in": "r²SCAN", "starting_structure": "a calculated one from the Alexandria database"}, "values": {"filled_shells": {"Pd 4d": {"electrons_per_atom": 9.5, "centre_eV": -1.95, "lower_mark_eV": -4.4, "upper_mark_eV": -0.7}, "Ag 4d": {"electrons_per_atom": 9.8, "centre_eV": -4.36, "lower_mark_eV": -5.6, "upper_mark_eV": -2.4}}, "states_at_the_fermi_level_per_eV_per_atom": 0.36, "mean_states_per_eV_per_atom_in_ranges_from_the_fermi_level": {"−1.5 to 0 eV": 1.35, "−0.3 to 0 eV": 0.39, "0 to 0.3 eV": 0.26, "0 to 1.5 eV": 0.26}, "shares_at_the_fermi_level_percent": {"Pd 4d": 58, "Ag 4d": 8, "the rest": 33}, "states_at_the_fermi_level_per_eV_per_atom_of_its_element": {"Pd 4d": 0.49, "Ag 4d": 0.052}}, "ground_state": {"method": "r²SCAN", "program": "our DFT code", "energy_above_hull_meV_per_atom": 6, "magnetic_order": "none"}, "notes_on_the_results": {"notes": ["Within 1.5 eV of the Fermi level the density of states, per eV and atom and averaged over about 0.1 eV, is highest (2.10) at −0.75 eV. Within 1.5 eV of the Fermi level it is lowest (0.24) at +0.25 eV."]}, "run_times": {"this_property": ["Our DFT code, r²SCAN single point with density of states (7 atoms, 13×13×13 k-mesh, 23×23×23 k-mesh for the density of states): 64 s on 16 vCPUs (AMD EPYC)."]}}